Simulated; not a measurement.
{"formula": "Zn2MnAl3S8", "space_group": "R-3m", "property": "phonon spectrum", "method": {"name": "harmonic phonons by finite displacements in r²SCAN", "program": "The DFT code for the forces and phonopy 4.13 for the interpolation, with our own scripts for the force constants and sums", "known_error": "In our tests on crystals that r²SCAN makes magnetic metals, the highest optical frequency at Γ, without any longitudinal shift, was typically 4% from the measured one and at worst 19% (12 crystals), but it gave a stable ferromagnet (hcp Co) a large imaginary mode in two programs."}, "notes": ["The force constants are from frozen waves at 4 distinct wavevectors, on a superlattice that is at least 14 Å across.", "The electrons are smeared by 0.15 eV, which weakens any anomaly that comes from the Fermi surface.", "The sums over the modes are given whether or not the crystal survives to each temperature, and leave out anharmonicity, thermal expansion, the electrons' part and the spins' part.", "The k-points can move a metal's low modes far: in our tests a denser mesh raised one by half in one metal, and made a large imaginary one real in another.", "An instability that the Fermi surface causes between the calculated wavevectors could be missed, as could a weak one to a uniform strain.", "The Debye temperature is that of a Debye spectrum with the same mean frequency, and can lie far from the usual one, which rests on the sound waves.", "The dispersion's lines are in the reciprocal axes of the conventional cell, and run from Γ up to the wave that doubles the primitive cell. A point with * is interpolated, which is least sure for the lowest branches, and can make a real mode imaginary.", "Wavevectors q are in the reciprocal axes of the conventional cell.", "The remaining notes are on the crystal's structure and ground state.", "Without a U, r²SCAN can turn an insulating sulfide or selenide with moments into a metal, as r²SCAN did GaV₄S₈ in our tests, though most such metals had no gap in HSE06 either.", "r²SCAN can give a metal moments that are too large, or that the real one lacks, and can choose the wrong order."], "caution": "The crystal's structure or ground state is in some doubt; see the notes after the results.", "structure": {"cell": {"a": 7.101, "c": 17.364}, "sites": [["Zn", "6c", 0, 0, 0.3755], ["Mn", "3a", 0, 0, 0], ["Al", "9d", 0.5, 0, 0.5], ["S", "6c", 0, 0, 0.241], ["S", "18h", 0.1554, 0.8446, 0.0879]], "relaxed_in": "r²SCAN", "starting_structure": "a calculated one, made by putting other elements into a structure from the Materials Project or the Crystallography Open Database and relaxing it with the learned potential PET-OMat"}, "values": {"has_imaginary_modes": false, "highest_frequency_cm-1": 448, "optical_frequencies_at_gamma_cm-1": [115, 123, 123, 125, 125, 129, 129, 130, 138, 151, 151, 189, 189, 211, 213, 213, 262, 265, 271, 271, 274, 274, 293, 293, 301, 307, 324, 324, 331, 337, 337, 341, 341, 354, 394, 394, 399, 410, 429], "frequencies_at_zone_boundary_cm-1": {"q = (0, 0, 3/2)": [63, 63, 91, 91, 121, 128, 128, 133, 138, 166, 175, 175, 178, 178, 185, 216, 216, 230, 233, 233, 243, 260, 260, 264, 264, 292, 292, 297, 299, 321, 321, 331, 331, 336, 336, 339, 353, 379, 379, 396, 397, 448], "q = (1/2, 0, 1/2)": [76, 76, 81, 89, 120, 122, 125, 128, 139, 152, 160, 180, 193, 202, 207, 214, 216, 227, 230, 248, 258, 260, 263, 272, 279, 280, 288, 300, 310, 312, 313, 317, 328, 336, 344, 352, 370, 371, 373, 393, 411, 429], "q = (0, 1/2, 1)": [95, 97, 98, 103, 125, 128, 129, 130, 142, 154, 160, 166, 188, 197, 198, 202, 203, 220, 235, 238, 256, 256, 268, 268, 275, 278, 289, 302, 302, 311, 312, 324, 331, 353, 358, 361, 362, 378, 378, 383, 395, 400]}, "dispersion_cm-1": {"(ζ, 0, 0)": {"ζ = 0": [0, 0, 0, 115, 123, 123, 125, 125, 129, 129, 130, 138, 151, 151, 189, 189, 211, 213, 213, 262, 265, 271, 271, 274, 274, 293, 293, 301, 307, 324, 324, 331, 337, 337, 341, 341, 354, 394, 394, 399, 410, 429], "ζ = 3/4*": [58, 91, 98, 111, 117, 121, 127, 129, 140, 146, 159, 163, 177, 194, 203, 217, 217, 222, 229, 236, 252, 257, 260, 262, 283, 286, 293, 293, 304, 316, 316, 324, 329, 341, 345, 352, 359, 371, 383, 394, 408, 427], "ζ = 3/2": [95, 97, 98, 103, 125, 128, 129, 130, 142, 154, 160, 166, 188, 197, 198, 202, 203, 220, 235, 238, 256, 256, 268, 268, 275, 278, 289, 302, 302, 311, 312, 324, 331, 353, 358, 361, 362, 378, 378, 383, 395, 400]}, "(ζ, ζ, 0)": {"ζ = 0": [0, 0, 0, 115, 123, 123, 125, 125, 129, 129, 130, 138, 151, 151, 189, 189, 211, 213, 213, 262, 265, 271, 271, 274, 274, 293, 293, 301, 307, 324, 324, 331, 337, 337, 341, 341, 354, 394, 394, 399, 410, 429], "ζ = 1/3*": [78, 98, 103, 109, 117, 119, 125, 129, 145, 152, 176, 177, 185, 192, 206, 209, 221, 232, 235, 241, 241, 255, 262, 266, 272, 288, 288, 302, 306, 307, 313, 315, 337, 339, 356, 360, 365, 368, 386, 394, 398, 408], "ζ = 1/2": [95, 97, 98, 103, 125, 128, 129, 130, 142, 154, 160, 166, 188, 197, 198, 202, 203, 220, 235, 238, 256, 256, 268, 268, 275, 278, 289, 302, 302, 311, 312, 324, 331, 353, 358, 361, 362, 378, 378, 383, 395, 400]}, "(0, 0, ζ)": {"ζ = 0": [0, 0, 0, 115, 123, 123, 125, 125, 129, 129, 130, 138, 151, 151, 189, 189, 211, 213, 213, 262, 265, 271, 271, 274, 274, 293, 293, 301, 307, 324, 324, 331, 337, 337, 341, 341, 354, 394, 394, 399, 410, 429], "ζ = 3/4*": [41, 41, 98, 104, 104, 119, 126, 126, 135, 136, 154, 154, 174, 174, 198, 198, 215, 215, 220, 230, 268, 270, 270, 275, 275, 289, 289, 290, 303, 322, 322, 334, 334, 340, 340, 342, 346, 386, 386, 393, 413, 435], "ζ = 3/2": [63, 63, 91, 91, 121, 128, 128, 133, 138, 166, 175, 175, 178, 178, 185, 216, 216, 230, 233, 233, 243, 260, 260, 264, 264, 292, 292, 297, 299, 321, 321, 331, 331, 336, 336, 339, 353, 379, 379, 396, 397, 448]}}, "density_of_states": {"bin_width_cm-1": 25, "percent_of_modes": [0, 1, 2, 4, 8, 8, 5, 6, 7, 7, 9, 8, 10, 8, 7, 6, 4, 1]}, "mean_frequency_cm-1": 246, "mean_frequency_by_element_cm-1": {"Zn": 148, "Mn": 199, "Al": 277, "S": 264}, "debye_temperature_of_the_mean_frequency_K": 471, "widest_gap_cm-1": 0, "zero_point_energy_meV_per_atom": 45.7, "vibrational_free_energy_meV_per_atom": {"50 K": 45, "100 K": 44, "200 K": 32, "298 K": 11, "600 K": -95, "1000 K": -293}, "vibrational_entropy_J_per_K_mol_atoms": {"50 K": 1.4, "100 K": 6.1, "200 K": 16.6, "298 K": 24.8, "600 K": 41.0, "1000 K": 53.5}, "isochoric_heat_capacity_J_per_K_mol_atoms": {"50 K": 3.5, "100 K": 10.7, "200 K": 19.0, "298 K": 21.9, "600 K": 24.1, "1000 K": 24.6}, "isochoric_specific_heat_at_298_K_J_per_g_K": 0.587, "mean_on_site_force_constant_N_per_m": {"Zn": 102, "Mn": 150, "Al": 137, "S": 146}, "rms_displacement_along_one_axis_at_298_K_Å": {"Zn": 0.093, "Mn": 0.084, "Al": 0.089, "S": 0.084}, "rms_displacement_along_one_axis_at_0_K_Å": {"Zn": 0.045, "Mn": 0.044, "Al": 0.053, "S": 0.049}, "rms_displacement_by_axis_at_298_K_Å": {"Zn": {"c": 0.093, "perpendicular to c": 0.092}, "Mn": {"c": 0.078, "perpendicular to c": 0.087}, "Al": {"c": 0.091, "perpendicular to c": 0.088}, "S": {"c": 0.086, "perpendicular to c": 0.083}}}, "ground_state": {"method": "r²SCAN", "program": "dft", "energy_above_hull_meV_per_atom": 13, "magnetic_order": "ferromagnetic"}, "notes_on_the_results": {"notes": ["The zone's boundary is listed only where a wave doubles the cell. The softest mode there has 51% of its kinetic energy on S, 26% on Al and 22% on Zn, and moves the atoms mostly perpendicular to c. Al moves furthest.", "The spectrum has no gap wider than 6 cm⁻¹.", "The forces are those of its calculated ferromagnetic order at 0 K.", "The remaining notes are on the crystal's structure and ground state.", "The Mn ions lie on a symmetry axis and, by a rough count from the net moment, may have their d level partly filled. Uniform strains that split it led to no clearly lower state, but no run started from a Jahn–Teller distortion that alternates from ion to ion. So r²SCAN could have missed a gap that needs such a distortion, or an order of the orbitals or charges.", "The ground state's Fermi level lies about 0.4 eV below a gap of about 0.4 eV, with 1 hole between them for every 14 atoms."]}, "run_times": {"this_property": ["r²SCAN single point, 48 runs (spin-polarised): from 12 s (14 atoms, 6×6×6 k-mesh) to 80 s (28 atoms, 108 k-points) on 16 vCPUs (AMD EPYC), summing to 43 min.", "phonopy, phonon spectrum and thermal properties from given force constants (14 atoms): 3 s on 4 vCPUs (AMD EPYC).", "phonopy, phonon density of states from given force constants (14 atoms): 2 s on 4 vCPUs (AMD EPYC).", "phonopy, phonon dispersion from given force constants (14 atoms): 2 s on 4 vCPUs (AMD EPYC).", "Together these used 11 vCPU-hours."]}}